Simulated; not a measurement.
{"formula": "V3Ni2N", "space_group": "P4_132", "property": "electric field gradients and quadrupole couplings", "method": {"name": "r²SCAN", "program": "our DFT code", "known_error": "In our tests on 74 crystals, none a known magnet or with a U, 83 quadrupole couplings lay typically 10% from the measured ones, but small ones can be far off, and in four salts with nearly degenerate d orbitals Fe's Mössbauer splittings were mostly 1.6 to 3 times too large."}, "notes": ["The gradients are for atoms at rest. Vzz is the tensor's principal value of largest size. A coupling is the size of eQVzz/h, for the isotope's tabulated quadrupole moment Q (Stone, IAEA, INDC(NDS)-0833, 2021).", "The gradient at Ni is less sure than the known error says. In our repeats of gradients over 0.3 × 10²¹ V/m² that passed our other checks, our DFT code's and VASP's sizes differed by over a quarter at 17 of 48 sites of Ni and 12 of 44 of Ir, against 4% of all others.", "The gradients are those of the magnetic state, whose order, uneven filling of the orbitals or slight distortion can give a site a gradient or an asymmetry that the structure's symmetry forbids. Where it makes a site's atoms differ, the largest is given. An NQR line leaves out the hyperfine field of that order, which would split it."], "caution": "Some of these results are doubtful; see the notes after them.", "values": {"sites": {"V": {"Vzz_1e21_V_per_m2": 5.41, "asymmetry": 0.74, "isotope": "51V", "quadrupole_coupling_size_MHz": 6.8, "highest_NQR_line_MHz": 1.37}, "Ni": {"Vzz_1e21_V_per_m2": 0.35, "asymmetry": 0.21, "isotope": "61Ni", "quadrupole_coupling_size_MHz": 1.38, "highest_NQR_line_MHz": 0.695}, "N": {"Vzz_1e21_V_per_m2": -0.34, "asymmetry": 0.01, "isotope": "14N", "quadrupole_coupling_size_MHz": 0.167, "highest_NQR_line_MHz": 0.125}}}, "structure": {"cell": {"a": 6.358}, "sites": [["V", "12d", 0.125, 0.2051, 0.4551], ["Ni", "8c", 0.0694, 0.0694, 0.0694], ["N", "4a", 0.375, 0.375, 0.375]], "relaxed_in": "r²SCAN", "starting_structure": "a calculated one from the Alexandria database"}, "ground_state": {"method": "r²SCAN", "program": "our DFT code", "energy_above_hull_meV_per_atom": 53, "magnetic_order": "antiferromagnetic", "kind_of_order_is_decided_in_this_method": false}, "notes_on_the_results": {"notes": ["By Löwdin's projections, V's d orbitals hold 3.94 electrons, and dxy + dx²−y² − (dxz + dyz)/2 − dz² is +0.05, with z along the axis of Vzz. These counts move charge from anions to cations, so they compare only between sites with like neighbours, and to about 0.03 electron. A positive imbalance makes Vzz more positive, but uneven p orbitals, which aren't counted, often outweigh it.", "At Ni and N, a coarser mesh of k-points may change the gradient by up to a quarter, or by 0.04 × 10²¹ V/m² where it is small.", "The remaining notes are on the crystal's structure and ground state.", "The magnetic order is undecided, since the lowest states are too close to rank with confidence. DFT often gives a metal weak moments that the real one lacks, so this one's may not be real."]}, "run_times": {"this_property": ["Our DFT code, r²SCAN single point with electric field gradients, 2 runs (24 atoms, spin-polarised): 8.6 min (686 k-points) and 9.1 min (500 k-points) on 16 vCPUs (Intel Xeon).", "Our DFT code, r²SCAN single point (24 atoms, 500 k-points, spin-polarised): 12 min on 16 vCPUs (Intel Xeon).", "Together these used 7.8 vCPU-hours."]}}